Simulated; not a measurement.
{"formula": "KReF5", "space_group": "C2/c", "property": "magnetic ground state among collinear orders", "method": {"name": "r²SCAN", "program": "dft", "known_error": "On insulators without a U in our tests, it told rightly whether a magnet has a net moment or is an antiferromagnet in 124 of 135, missed measured ordered moments by 0.4 μB on average, and gave an order to 9 of 22 that really have none. Its competing phases and elements may have used any of our builds. Put on one zero, their energies agreed within 0.13 meV per atom in nine of ten, but about one magnetic run in fifty ended in another state."}, "notes": ["The moments are spins alone, and a site's is that within a sphere whose radius is about 0.4 of its atom's shortest bond. That holds only a third to three quarters of a 4d or 5d ion's spin.", "A label such as F2 counts that element's sites, in the structure's order.", "The values with spin–orbit coupling rest on a further run, with no atom moved and the spins started along c. All the others leave it out.", "With spin–orbit coupling a gap in r²SCAN is usually too narrow, so it needn't be nearer the real one than the gap without.", "The magnetic orders were compared without spin–orbit coupling, which is strong on Re, and can change which is lowest."], "caution": "Some of these results are doubtful; see the notes after them.", "values": {"magnetic_order": "antiferromagnetic", "kind_of_order_is_decided_in_this_method": true, "net_moment_μB_per_formula_unit": 0.0, "site_moments_μB": {"Re": [1.41, -1.41], "F2": [0.09, -0.09], "F3": [0.1, -0.1]}, "with_spin_orbit": {"sizes_of_spin_moments_μB": {"Re": 1.38}}, "without_it_on_the_same_k_points": {"sizes_of_spin_moments_μB": {"Re": 1.41}}, "list_of_orders": [{"order": "spins opposed in all of the Re–Re pairs at 3.92 Å, all at 6.12 Å and none at 6.16 Å", "energy_meV_per_magnetic_atom": -26}, {"order": "spins opposed in all of the Re–Re pairs at 3.92 Å, half at 6.12 Å and half at 6.16 Å", "energy_meV_per_magnetic_atom": -26}, {"order": "the ground state's order (spins opposed in all of the Re–Re pairs at 3.92 Å, none at 6.12 Å and all at 6.16 Å)", "energy_meV_per_magnetic_atom": -26}, {"order": "spins opposed in half of the Re–Re pairs at 3.92 Å, all at 6.12 Å and half at 6.16 Å", "energy_meV_per_magnetic_atom": -13.0}, {"order": "parallel spins", "energy_meV_per_magnetic_atom": 0}]}, "structure": {"cell": {"a": 9.791, "b": 7.388, "c": 7.9, "beta": 113.18}, "sites": [["K", "4e", 0, 0.4733, 0.25], ["Re", "4a", 0, 0, 0], ["F", "4e", 0, 0.0493, 0.25], ["F", "8f", 0.0137, 0.2609, 0.9777], ["F", "8f", 0.2138, 0.0199, 0.6074]], "relaxed_in": "r²SCAN", "starting_structure": "a calculated one from the Alexandria database"}, "ground_state": {"method": "r²SCAN", "program": "dft", "energy_above_hull_meV_per_atom": 45}, "notes_on_the_results": {"notes": ["By their coarse meshes of k-points, the list's energies can be several meV off.", "Spins are opposed in all of the Re–Re pairs at 3.95 Å. The spins form alternating (001) layers, 3.6 Å apart. The pairs that F bridges at over 140° are Re–F–Re at 3.95 Å (159°), all opposed.", "This is the lowest state found from nine collinear starts. The list's distances and energies, per Re, are from rougher runs with fewer k-points, on the structure relaxed from parallel spins. With the two compared states relaxed and with the full k-points, this state lies 33 meV per Re below parallel spins. The list leaves out further states, from −12.9 up.", "Without a U, the gap in r²SCAN of a compound with moments on an open d shell can be several times too narrow."]}}